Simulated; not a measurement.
{"formula": "AgCrF6", "space_group": "P-1", "property": "refractive index and optical absorption", "method": {"name": "r²SCAN+U by independent particles, moved to HSE06's gap, without excitons, local fields, phonons or spin–orbit coupling", "program": "dft", "known_error": "We have no test on magnets, and in our tests on 54 other crystals with direct gaps over 1.2 eV, it missed the refractive index measured below the gap by 3% on average."}, "notes": ["The onsets share the error of HSE06's gap. In our tests on 44 magnetic insulators of 3d metals, HSE06 missed the measured gap, mostly an edge of absorption, by 0.7 eV on average, and was usually too wide.", "Coordinates of k are in the reciprocal axes of the conventional cell.", "The remaining notes are on the crystal's structure and ground state.", "r²SCAN+U can choose the wrong magnetic order, or give one to a crystal that really has none.", "With a U, an order of the d orbitals can distort a crystal far more than it really does."], "caution": "Some of these results are doubtful; see the notes after them.", "values": {"refractive_index_at_long_wavelengths": 1.92, "electronic_permittivity": 3.68, "refractive_index_at_589_nm": 2.12, "refractive_index_at_589_nm_by_polarisation": {"at 12° from b": 1.98, "at 39° from c": 2.11, "at 50° from a": 2.26}, "birefringence_at_long_wavelengths": 0.201, "birefringence_at_589_nm": 0.283, "abbe_number": null, "onset_of_direct_absorption_at_1_per_μm_eV": 2.57, "onset_above_band_gap_eV": 0.11, "onset_of_direct_absorption_at_10_per_μm_eV": 2.73, "direct_absorption_at_589_nm_per_μm": 0, "efficiency_of_an_ideal_solar_cell_0.5_μm_thick_by_direct_absorption_percent": 10.5}, "structure": {"cell": {"a": 4.902, "b": 5.03, "c": 5.399, "alpha": 113.91, "beta": 91.47, "gamma": 118.26}, "sites": [["Ag", "1a", 0, 0, 0], ["Cr", "1f", 0.5, 0, 0.5], ["F", "2i", 0.1423, 0.5944, 0.287], ["F", "2i", 0.2708, 0.1432, 0.7192], ["F", "2i", 0.4288, 0.1643, 0.2654]], "relaxed_in": "r²SCAN+U (U = 1 eV on Cr)", "starting_structure": "a guess, made by putting other elements into a structure that a learned potential had relaxed, and scaling its cell"}, "ground_state": {"method": "r²SCAN+U", "program": "dft", "energy_above_hull_meV_per_atom": 0, "magnetic_order": "ferrimagnetic"}, "notes_on_the_results": {"notes": ["Every transition is moved up by 1.84 eV, which makes the least direct gap 2.57 eV, as in HSE06. The band gap in HSE06 is 2.46 eV, and without phonons nothing is absorbed between the two.", "The transition across r²SCAN+U's least direct gap, at a point near k = (0.3, 0.08, −0.63), is weak: its Kane energy 2|p|²/m is 0.03 eV, as a mean over polarisations. No transition at that point up to 3.0 eV higher has a mean Kane energy of 1 eV.", "Some polarisation reaches 1 per μm at 2.57 eV, and at 2.67 eV all of them do, a spread of 0.11 eV. The first polarisation lies at 35° from c and the last at 43° from a, 79° apart.", "Up to 10 eV, the mean ε₂, smoothed by 0.1 eV, has 5 peaks, of which the lowest in energy and the most prominent are 5.0 at 3.2 eV, 1.2 at 4.3 eV, 2.7 at 5.2 eV and 3.1 at 7.0 eV.", "The mean index rises by 0.4190 from 656 to 486 nm, for an Abbe number of 2.7, which doesn't count, since the crystal absorbs at or near those wavelengths.", "Sunlight (AM1.5G) offers 6.7 mA/cm² above the band gap of 2.46 eV, of which a film 500 nm thick on a mirror, with no reflection at its front, absorbs 5.3 by direct transitions. With only the radiative loss of a perfect absorber with that gap, a film's efficiency would be 10.5%. That is as uncertain as the absorption near the edge.", "The shift exceeds the gap that it corrects, so the strength of the absorption near the edge is uncertain. Where that absorption is strong, the index is uncertain too, even at long wavelengths. In a magnet one shift for all transitions is crude, and those within an ion's own shell, which colour many such crystals, are missing.", "The remaining notes are on the crystal's structure and ground state.", "The crystal's relaxation began in space group R-3 with 8 atoms in the primitive cell, and didn't keep that symmetry.", "The crystal has moments on Ag, which has no U, and in our tests on such compounds the gap in r²SCAN+U was typically a third of HSE06's."]}, "run_times": {"this_property": ["HSE06 single point with band energies (8 atoms, 80 k-points, bands at 9 k-points, spin-polarised): 33 s on 16 vCPUs (AMD EPYC).", "r²SCAN+U single point with independent-particle optics (8 atoms, 432 k-points, 67 bands, k·p interpolation between the k-points, spin-polarised): 46 s on 16 vCPUs (AMD EPYC).", "r²SCAN+U single point with independent-particle optics (8 atoms, 432 k-points, 1 k-point for the optics, 16 empty bands, spin-polarised): 40 s on 16 vCPUs (AMD EPYC).", "Together these used 32 vCPU-minutes."]}}